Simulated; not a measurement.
{"subject": "Segregation of Nb to the coincidence interface of Mo(110) with bcc Ta(110)", "series": ["Guests at the coincidence interface of Mo(110) with bcc Ta(110), in which the guest changes", "Nb at the interfaces of Mo (bcc), in which the other material or the faces that meet changes"], "method": "Plane-wave PAW r²SCAN, at a cutoff of 450 eV, with no spin–orbit coupling, zero-point energy or entropy. The periodic cell has 87 sites and one guest for every 0.63 nm² of the interface, 8.2 Å from its images. Its size is fixed, and its second interface, whose atoms are held, is 13.6 Å away across the Mo. The learned potential PET-MAD proposed forms at the interface from 34 starts. r²SCAN relaxed 11 of those forms, mostly the likeliest to be lowest. The perfect crystal, in a cell of 128 sites, was searched likewise. The starts had the guest both on sites and in holes, and an atom that it replaces goes to the perfect crystal. The interface has more symmetry than the whole cell, so some of the forms that were relaxed may be near copies. Only the lowest of any that match is listed. A guest beside a vacancy wasn't tried, and a large one may lie lower there. Nor was it tried on the sites of the Ta or inside that, where it may lie lower. Relaxations ran to 0.015 eV/Å, looser than the program's default, on 6 k-points with a Gaussian smearing of 0.25 eV. Each energy is a single point on 38 k-points, at a smearing of 0.15 eV, with a search for lower electronic states, extrapolated to no smearing. In those the program solves a few k-points and interpolates to the rest, which isn't its default, and the search's trials take a coarser mesh. The other cells' meshes are about as dense. The other methods are such single points on r²SCAN's lowest structures, scaled to their own volume of Mo: PBEsol (300 eV, lengths × 0.9932) and RPBE (300 eV, lengths × 1.008). Neighbours are an element's atoms up to 1.25 times as far as its nearest. A segregation energy is a form's energy less that of the guest's lowest form in the perfect crystal, so a negative one means that the interface binds it. Whether the guest would dissolve or precipitate isn't tested.", "known_errors": "In our tests on 6 cases at interfaces, twice the area moved the lowest segregation energy by 0.04 eV on average (8% of the mean size, and at most 0.11 eV), and the change in the work of separation by 0.07 eV on average (8% of the mean size, and at most 0.18 eV). Harder searches on other potentials found a form over 0.05 eV lower, in the bulk or at the interface, in none of 20 random cases, and on the faces in 4 of 20. None of those tests had a compound wire or SiO2. ", "lab_check": "Too few measurements could be compared to pass or fail our segregation energies at interfaces. Against the only one, a loosely measured enthalpy at Al's interface with Al₂O₃, r²SCAN bound the guest too weakly, by 57% of the measured size.", "clean_interface": {"method": "r²SCAN", "surface_cells_of_wire_and_partner": [9, 8], "angle_between_their_shortest_lattice_vectors_deg": 19.5, "wire_strain_percent": 0, "partner_principal_strains_percent": [1.1, 1.1], "wire_thickness_A": 13.6, "partner_thickness_A": 9.3, "wire_atoms_in_a_full_layer": 9, "wire_atoms_added_at_the_interface": 1, "wires_outer_layers": [{"atoms": 1, "spacing_from_the_partners_first_layer_A": 0.08}, {"atoms": 9, "spacing_from_the_partners_first_layer_A": 2.32}], "pairs_across_the_interface": {"Mo-Ta": {"shortest_A": 2.66, "within_3.89_A": {"pairs_per_nm2": 64.9, "mean_A": 3.0}}}, "work_of_separation_J_m2": 5.29, "parted_face": "The faces keep the interface's own arrangement or number of atoms, so they aren't both perfect.", "work_of_adhesion_against_a_perfect_face_J_m2": 5.01, "work_of_parting_one_layer_within_the_wire_J_m2": 6.02, "found_by": "learned potentials' searches over translations and the number of the wire's atoms, with the lowest forms relaxed in r²SCAN. The orientation and termination were chosen, and the interface was kept sharp."}, "doubts": ["Some of these results are doubtful; see the notes after them."], "in_the_perfect_crystal": [{"form": "in place of Mo", "r²SCAN": {"site_without_the_guest": {"neighbours": "14 Mo at a mean 2.91 Å", "Voronoi_volume_A3": 15.6}, "guest_to_neighbours_A": {"Mo": [2.75, 2.75, 2.75, 2.75, 2.75, 2.75, 2.75, 2.75, 3.16, 3.16, 3.16, 3.16, 3.16, 3.16]}, "guest_Voronoi_volume_A3": 15.9, "largest_move_of_the_host_A": 0.02, "guest_Bader_charge_e": 0.69, "guest_Hirshfeld_moment_muB": 0.0}, "PBEsol": {"guest_Hirshfeld_moment_muB": 0.0}, "RPBE": {"guest_Hirshfeld_moment_muB": 0.0}}], "at_the_interface": [{"form": "in place of Mo, 3.5 Å from the plane (the tightest site)", "r²SCAN": {"site_without_the_guest": {"neighbours": "14 Mo at a mean 2.90 Å", "Voronoi_volume_A3": 15.5}, "guest_to_neighbours_A": {"Mo": [2.73, 2.73, 2.75, 2.75, 2.75, 2.75, 2.75, 2.75, 3.14, 3.15, 3.15, 3.16, 3.16, 3.16]}, "guest_Voronoi_volume_A3": 15.8, "largest_move_of_the_host_A": 0.03, "guest_Bader_charge_e": 0.68, "guest_Hirshfeld_moment_muB": 0.0, "segregation_energy_eV": 0.07}, "PBEsol": {"guest_Hirshfeld_moment_muB": 0.0}, "RPBE": {"guest_Hirshfeld_moment_muB": 0.0}}, {"form": "in place of Mo, 1.0 Å from the plane, towards the Ta (the roomiest site)", "r²SCAN": {"site_without_the_guest": {"neighbours": "4 Mo at a mean 2.96 Å and 7 Ta at a mean 2.81 Å", "Voronoi_volume_A3": 16.6}, "guest_to_neighbours_A": {"Ta": [2.69, 2.71, 2.72, 2.78, 2.78, 2.93, 3.26], "Mo": [2.7, 2.86, 3.21, 3.21]}, "guest_Voronoi_volume_A3": 17.1, "largest_move_of_the_host_A": 0.09, "guest_Bader_charge_e": 0.2, "guest_Hirshfeld_moment_muB": 0.0, "segregation_energy_eV": 0.59}}], "lowest_form": {"segregation_energy_eV": {"r²SCAN": 0.07, "PBEsol": 0.06, "RPBE": 0.07}, "agreement": "The methods agree on the sign. In r²SCAN, PBEsol and RPBE the guest prefers the bulk. They span 0.01 eV, or 14% of the largest."}, "cohesion": {"method": "The cell is parted between its two materials by 13 Å of vacuum, with a dipole correction, and relaxed. The change in the work of separation is the guest's energy on the faces less that in its lowest form at the interface (Rice and Wang's measure), so a positive one strengthens it and a negative one embrittles it. This is ideal brittle parting, with no plasticity, and it matters only as far as the guest gathers there. r²SCAN relaxed 6 of the potential's forms on the faces. The two materials stay joined at the cell's second interface.", "lab_check": "This sort missed its lab check, of the sign of a guest's effect on adhesion. With the guest in the lowest form that counted on either face, r²SCAN (in some cases r²SCAN+rVV10) had the right sign in 12 of 13 cases where it lowers a measured adhesion, and in 6 of 11 where it raises one (3 of 11 before we found values on oxides' faces unsound, and stopped counting them). With the guest kept on the wire's face those were 9 of 13 and 9 of 11. Most of the measurements are loose, and a bare face can be far more reactive than a real one.", "with_the_guest_on_the_face_of_the_wire": {"form": "in place of Mo, 1.6 Å beneath the outermost plane of the face of Mo, which is only of adatoms, though open to the vacuum", "r²SCAN": {"site_without_the_guest": {"neighbours": "11 Mo at a mean 2.89 Å"}, "guest_to_neighbours_A": {"Mo": [2.73, 2.73, 2.77, 2.77, 2.84, 2.84, 2.92, 3.16, 3.16, 3.22, 3.23]}, "largest_move_of_the_host_A": 0.23, "guest_Bader_charge_e": 0.65, "guest_Hirshfeld_moment_muB": 0.0, "change_in_work_function_eV": 0.03, "segregation_energy_eV": -0.2}, "PBEsol": {"guest_Hirshfeld_moment_muB": 0.0}, "RPBE": {"guest_Hirshfeld_moment_muB": 0.0}, "change_in_work_of_separation_eV_per_guest": {"r²SCAN": -0.27, "PBEsol": -0.23, "RPBE": -0.22}, "at_this_coverage": {"r²SCAN": {"J_m2": -0.07, "percent_of_the_clean_work": -1.3}}, "agreement": "The methods agree on the sign. In r²SCAN, PBEsol and RPBE it lowers the work of separation of the interface. They span 0.05 eV, or 19% of the largest."}, "with_the_guest_on_the_face_of_the_other_material": {"form": "added, 1.9 Å beyond the outermost plane of the face of Ta", "r²SCAN": {"guest_to_neighbours_A": {"Ta": [2.59, 2.59, 2.96, 2.96]}, "largest_move_of_the_host_A": 0.09, "guest_Bader_charge_e": -0.12, "guest_Hirshfeld_moment_muB": 1.32, "change_in_work_function_eV": -0.89, "segregation_energy_eV": 1.41}, "PBEsol": {"guest_Hirshfeld_moment_muB": 0.62}, "RPBE": {"guest_Hirshfeld_moment_muB": 0.94}, "change_in_work_of_separation_eV_per_guest": {"r²SCAN": 1.34, "PBEsol": 1.68, "RPBE": 1.38}, "at_this_coverage": {"r²SCAN": {"J_m2": 0.34, "percent_of_the_clean_work": 6.4}}, "agreement": "The methods agree on the sign. In r²SCAN, PBEsol and RPBE it raises the work of this parting, which isn't the easiest. They span 0.34 eV, or 20% of the largest."}}, "structure": {"about": "The lowest form at the interface, relaxed in r²SCAN, in Å, from the guest outwards. The interface is normal to z.", "cell": [[8.186, 0.0, 0.0], [-2.729, 7.718, 0.0], [-0.627, 1.257, 22.919]], "atoms": "Nb 0.00 0.00 0.00; Mo 0.93 1.27 2.23; Mo -0.93 -1.29 2.22; Mo 0.92 -2.59 0.00; Mo 0.91 1.30 -2.24; Mo -0.92 -1.29 -2.24; Mo 2.75 0.00 -0.02; Mo -0.92 2.59 0.00; Mo -2.75 0.00 0.00; Mo 1.82 -1.29 2.21; Mo -1.82 1.28 2.22; Mo 1.82 2.58 0.00; Mo 1.82 -1.29 -2.23; Mo -1.83 -2.58 0.01; Mo -1.83 1.29 -2.23; Mo 0.01 3.85 2.21; Mo 3.64 -2.57 0.00; Mo 3.64 1.29 -2.23; Mo -0.01 -3.86 -2.23; Mo 0.00 0.00 -4.46; Mo -3.65 2.57 0.00; Ta 0.03 -0.13 4.52; Mo 4.52 -1.28 2.22; Mo -4.55 1.29 2.21; Mo 2.72 -3.86 -2.23; Ta -0.80 2.51 4.51; Mo 4.55 -1.29 -2.23; Mo 0.90 -2.57 -4.46; Mo -2.73 3.87 2.23; Mo -2.73 0.00 -4.47; Mo -0.91 2.57 -4.47; Mo 2.73 0.00 -4.47; Mo 0.83 -2.68 4.47; Ta -2.77 0.08 4.56; Ta 2.72 -0.02 4.60; Mo -1.82 -2.57 -4.46; Mo 1.82 2.57 -4.46; Ta -1.92 -2.49 4.50; Ta 1.90 2.56 4.56; Ta 3.51 -2.59 4.53; Mo 3.64 -2.57 -4.47; Mo -3.64 2.58 -4.47; Ta -3.58 2.66 4.50; Mo 0.90 1.29 -6.67; Mo -0.91 -1.29 -6.70; Mo 1.81 -1.28 -6.67; Mo -1.81 1.28 -6.68; Mo 5.45 -3.86 -2.23; Mo -5.47 3.86 2.21; Ta 1.16 0.90 6.99; Ta -1.41 -0.21 7.04; Ta 1.37 -1.96 6.96; Mo -0.02 -3.85 -6.67; Mo 3.67 1.26 -6.69; Ta -1.64 2.75 7.06; Ta -1.38 -3.18 7.06; Ta 1.20 3.73 7.05; Mo 2.68 -3.83 -6.68; Mo 4.55 -1.30 -6.67; Ta 4.13 -1.17 6.99; Ta -4.30 1.66 7.00; Mo 0.02 0.03 -8.93; Mo 1.81 2.58 -8.75; Mo 2.79 0.01 -8.89; Mo -0.93 2.64 -8.89; Mo 0.83 -2.53 -8.97; Ta -0.08 -1.13 9.29; Mo -2.66 -0.06 -8.97; Mo 5.45 -3.86 -6.68; Ta -0.15 1.76 9.31; Mo -1.85 -2.61 -8.93; Ta 2.62 -0.17 9.30; Ta -2.86 0.78 9.30; Mo 3.56 -2.59 -8.89; Mo -3.63 2.50 -8.89; Ta -2.81 -2.10 9.31; Ta 2.58 2.72 9.31; Ta 2.64 -3.06 9.29; Ta -2.84 3.68 9.29; Ta -0.85 -1.42 -11.29; Ta -0.93 1.38 -11.32; Ta 1.82 -0.56 -11.32; Ta 1.88 2.44 -11.34; Ta -3.71 0.60 -11.34; Ta 2.01 -3.44 -11.34; Ta -0.77 -4.23 -11.32; Ta 4.66 -2.28 -11.32"}, "notes_on_the_results": {"doubts": ["One added Mo atom has entered the first layer of Ta, so this interface isn't quite sharp, and further mixing wasn't tried."]}, "run_times": ["relaxations with the learned potential PET-MAD, which propose the guest's sites, 3 runs (87 to 128 atoms): 75 to 198 s each on 16 vCPUs (AMD EPYC, Intel Xeon).", "r²SCAN relaxation, 25 runs (87 to 129 atoms): 177 to 1,207 s each on 8 vCPUs (AMD EPYC, Intel Xeon).", "r²SCAN single point, with a search for lower electronic states, in the DFT code, 2 runs (128 atoms): 340 to 589 s each on 16 vCPUs (AMD EPYC).", "PBEsol stresses of the perfect crystal, for its lattice, in the DFT code (1 atoms): 5 s on 16 vCPUs (AMD EPYC).", "PBEsol single point, with a search for lower electronic states, in the DFT code (128 atoms): 23 s on one H200.", "PBEsol single point, with a search for lower electronic states, in the DFT code (128 atoms): 144 s on 16 vCPUs (AMD EPYC).", "RPBE stresses of the perfect crystal, for its lattice, in the DFT code (1 atoms): 4 s on 16 vCPUs (AMD EPYC).", "RPBE single point, with a search for lower electronic states, in the DFT code (128 atoms): 28 s on one H200.", "RPBE single point, with a search for lower electronic states, in the DFT code (128 atoms): 100 s on 16 vCPUs (AMD EPYC).", "r²SCAN single point, with a search for lower electronic states, in the DFT code, 8 runs (87 atoms): 863 to 2,741 s each on 8 vCPUs (AMD EPYC, Intel Xeon).", "PBEsol single point, with a search for lower electronic states, in the DFT code, 5 runs (87 atoms): 394 to 770 s each on 8 vCPUs (AMD EPYC, Intel Xeon).", "RPBE single point, with a search for lower electronic states, in the DFT code, 5 runs (87 atoms): 315 to 877 s each on 8 vCPUs (AMD EPYC, Intel Xeon).", "r²SCAN single point, with a search for lower electronic states, in the DFT code, in which at least one calculation stopped for want of memory, 5 runs (87 atoms): 142 to 2,020 s each on 8 vCPUs (AMD EPYC, Intel Xeon).", "r²SCAN single point, with a search for lower electronic states, in the DFT code (87 atoms): 54 s on one H200.", "r²SCAN single point, with a search for lower electronic states, in the DFT code, 5 runs (87 to 88 atoms): 58 to 84 s each on one H100.", "r²SCAN relaxation, in which at least one calculation stopped for want of memory: 649 s on 8 vCPUs (Intel Xeon).", "r²SCAN relaxation (88 atoms): 46 s on one H100.", "PBEsol single point, with a search for lower electronic states, in the DFT code (88 atoms): 24 s on one H100.", "RPBE single point, with a search for lower electronic states, in the DFT code (88 atoms): 25 s on one H100."]}